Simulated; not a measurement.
{"material": "amorphous Si₀.₈Nb₀.₂O₂.₁ on 4H-SiC", "family": "amorphous insulators on GaN and silicon carbide", "design": {"channel": "4H-SiC", "host": "Si", "guest": "Nb", "share": 0.2, "nitrogen": 0}, "what": "one cell of amorphous Si₀.₈Nb₀.₂O₂.₁", "formula": "Nb8O84Si32", "method": "Quenched from the melt with the learned potential PET-MAD, which also gave the vibrations, and relaxed with its cell in r²SCAN (our DFT code). The gap with vibrations is from one snapshot, so its difference from the gap at rest is noisy. A gap is at Γ. It passes over one filled level for every 20 anions, and up to as many empty ones that are spread over fewer than ten atoms. The optical permittivity is from r²SCAN in VASP.", "check_against_measurements": {"summary": "Barriers for holes were compared with 18 photoemission values from three groups, mostly of simple oxides on GaN. A change of insulator within one group's values was 0.63 eV off, against 1.03 eV for predicting no change, but among the metal oxides alone it was hardly better than predicting no change. Barriers for electrons failed the same check (1.6 eV off, no better than no change), and oxynitrides, the interface's own dipole and the other properties are unchecked.", "properties": {"barrier for holes": {"bar": "missed, with an error in a change of 0.63 eV, where 0.5 was allowed and predicting no change gives 1.03", "least_change_taken_as_resolved": "0.65 eV"}}, "failed": {"barrier for electrons": "an error in a change of 1.63 eV, against a bar of 0.50 and 1.60 for predicting no change"}}, "known_limit": "Against 12 measured cases on GaN and SiC, ten of this method's conduction edges were within about 0.8 eV, as often high as low. MgO's was about 3 eV too low, and that of an oxide of Al and Ti 1.5 eV too high. So a change in the barrier for electrons between insulators was no better than predicting none.", "caveats": ["By our own rule, a cell is partly crystallised if its cations' strongest Bragg peak is over half a perfect crystal's. Glassy ones have 0.15 to 0.4 of it, and some lie between.", "The hybrid's gaps of these glasses can miss those of real films by about 2 eV either way. Silica's is 9.9 eV against a measured 8.9 (Afanas'ev and Stesmans, 2000), and MgO's barriers on GaN are 2.3 eV for holes and 0.1 for electrons, against a measured 1.2 and 2.8 (Supardan and colleagues, 2019)."], "quench_ps": 13.8, "partly_crystallised": false, "density_g_cm3": 2.723, "optical_permittivity_zz": 2.462, "gap_ev": {"r2scan": 4.605, "hse06": 5.778, "dielectric_dependent_pbe0": 8.119, "dielectric_dependent_pbe0_with_vibrations": 7.855}, "cations": {"Nb": {"anions_around": 5.375, "median_bond_angstrom": 1.934}, "Si": {"anions_around": 4.0, "median_bond_angstrom": 1.624}}, "largest_force_left_ev_angstrom": 0.06, "structure_from_learned_potential": {"lattice_angstrom": [[12.189, 0.0, 0.0], [0.0, 12.189, 0.0], [0.0, 0.0, 12.189]], "sites_fractional": [["Nb", 0.3843, 0.7054, 0.6846], ["Si", 0.4147, 0.4994, 0.3236], ["O", 0.6837, 0.7831, 0.1523], ["Si", 0.8297, 0.2367, 0.8369], ["O", 0.7518, 0.5786, 0.188], ["O", 0.6211, 0.4702, 0.9081], ["O", 0.1121, 0.5346, 0.5868], ["Si", 0.6537, 0.92, 0.4373], ["Si", 0.6439, 0.0547, 0.0463], ["O", 0.4804, 0.8007, 0.216], ["Si", 0.0618, 0.4848, 0.2537], ["O", 0.3476, 0.3671, 0.1018], ["Nb", 0.0634, 0.9796, 0.0436], ["O", 0.0607, 0.3219, 0.5775], ["O", 0.4173, 0.2422, 0.4165], ["O", 0.2612, 0.2482, 0.2584], ["Si", 0.7398, 0.219, 0.6048], ["O", 0.2145, 0.9886, 0.7506], ["O", 0.3618, 0.8457, 0.3835], ["Si", 0.755, 0.6835, 0.1038], ["O", 0.2704, 0.317, 0.5483], ["O", 0.8855, 0.4757, 0.6344], ["O", 0.5053, 0.9633, 0.745], ["O", 0.0566, 0.8493, 0.726], ["O", 0.5191, 0.7889, 0.011], ["Si", 0.4066, 0.7951, 0.9431], ["O", 0.9049, 0.2458, 0.0965], ["O", 0.5475, 0.9569, 0.366], ["Nb", 0.9038, 0.8237, 0.7069], ["O", 0.5519, 0.3243, 0.0397], ["O", 0.0522, 0.8049, 0.417], ["Nb", 0.0053, 0.4495, 0.499], ["Si", 0.8159, 0.4632, 0.1608], ["O", 0.3836, 0.9235, 0.9202], ["O", 0.1209, 0.9513, 0.5515], ["Si", 0.5109, 0.9419, 0.615], ["O", 0.138, 0.4206, 0.1657], ["O", 0.6579, 0.7858, 0.4471], ["Si", 0.4724, 0.341, 0.1442], ["Si", 0.9753, 0.767, 0.1469], ["O", 0.6314, 0.9647, 0.5623], ["O", 0.8089, 0.4584, 0.027], ["O", 0.9636, 0.0244, 0.4128], ["Si", 0.2163, 0.7759, 0.095], ["O", 0.6229, 0.1769, 0.6544], ["Si", 0.168, 0.5237, 0.7058], ["O", 0.7064, 0.6453, 0.9861], ["Si", 0.1759, 0.3031, 0.6416], ["O", 0.9116, 0.8898, 0.5641], ["O", 0.5512, 0.0975, 0.9543], ["O", 0.7596, 0.9752, 0.3836], ["O", 0.0683, 0.4103, 0.3651], ["O", 0.4742, 0.3285, 0.6101], ["Si", 0.8409, 0.0802, 0.3985], ["O", 0.7944, 0.1514, 0.5038], ["Nb", 0.9273, 0.59, 0.7536], ["O", 0.499, 0.4413, 0.2336], ["O", 0.8067, 0.5252, 0.826], ["O", 0.2666, 0.8098, 0.6496], ["Si", 0.5141, 0.2413, 0.6993], ["Nb", 0.0195, 0.2296, 0.9846], ["Si", 0.8027, 0.2233, 0.1778], ["O", 0.946, 0.9365, 0.949], ["Si", 0.7368, 0.5265, 0.9373], ["O", 0.8246, 0.2181, 0.7068], ["Si", 0.1931, 0.1056, 0.8109], ["Si", 0.4191, 0.966, 0.401], ["O", 0.8595, 0.1191, 0.8937], ["O", 0.7102, 0.3464, 0.5789], ["O", 0.9378, 0.3059, 0.8694], ["O", 0.8764, 0.7274, 0.0702], ["O", 0.2943, 0.4602, 0.2879], ["O", 0.3009, 0.1228, 0.8892], ["O", 0.935, 0.7269, 0.2659], ["O", 0.2807, 0.5942, 0.7084], ["O", 0.4182, 0.9953, 0.5326], ["O", 0.9053, 0.721, 0.8312], ["O", 0.4167, 0.6332, 0.3301], ["O", 0.8158, 0.934, 0.7805], ["O", 0.705, 0.5587, 0.5342], ["O", 0.7066, 0.1499, 0.1146], ["Si", 0.6022, 0.3402, 0.917], ["O", 0.4281, 0.4539, 0.4484], ["O", 0.4935, 0.8085, 0.6027], ["Si", 0.2551, 0.3692, 0.1982], ["Si", 0.375, 0.1908, 0.3018], ["O", 0.0903, 0.0985, 0.897], ["O", 0.1749, 0.1914, 0.7126], ["O", 0.0756, 0.564, 0.794], ["O", 0.1994, 0.9065, 0.0655], ["O", 0.1018, 0.6082, 0.2911], ["O", 0.5772, 0.9698, 0.1236], ["O", 0.836, 0.157, 0.2897], ["O", 0.7295, 0.9774, 0.9788], ["O", 0.4265, 0.733, 0.8266], ["O", 0.1973, 0.3981, 0.7327], ["O", 0.3023, 0.735, 0.0011], ["O", 0.992, 0.8998, 0.1561], ["O", 0.5256, 0.3024, 0.8172], ["O", 0.9659, 0.5991, 0.446], ["Si", 0.0159, 0.6865, 0.3633], ["Si", 0.1672, 0.8982, 0.6655], ["O", 0.8593, 0.4119, 0.4469], ["O", 0.9402, 0.482, 0.2021], ["O", 0.271, 0.7526, 0.2129], ["O", 0.4981, 0.6164, 0.6298], ["Si", 0.8345, 0.9887, 0.8988], ["O", 0.7165, 0.7493, 0.6736], ["Si", 0.3946, 0.3374, 0.5058], ["Si", 0.0117, 0.9175, 0.48], ["Si", 0.5666, 0.8374, 0.1254], ["Nb", 0.6316, 0.693, 0.5726], ["O", 0.7618, 0.3492, 0.2073], ["O", 0.4679, 0.2235, 0.2101], ["O", 0.1325, 0.3097, 0.9921], ["O", 0.0928, 0.7242, 0.0945], ["O", 0.9168, 0.6842, 0.6328], ["Nb", 0.4376, 0.0555, 0.8554], ["O", 0.3625, 0.0597, 0.3245], ["O", 0.4246, 0.1483, 0.7253], ["O", 0.063, 0.1111, 0.1045], ["Si", 0.7829, 0.4519, 0.5481], ["Si", 0.3809, 0.7548, 0.2873], ["O", 0.7185, 0.2778, 0.8961]]}, "structure_after_r2scan": {"lattice_angstrom": [[12.292, 0.198, 0.143], [0.198, 12.181, -0.006], [0.143, -0.006, 12.164]], "sites_fractional": [["Nb", 0.3727, 0.707, 0.6849], ["Si", 0.4134, 0.5008, 0.3169], ["O", 0.6745, 0.7785, 0.16], ["Si", 0.8295, 0.2312, 0.8278], ["O", 0.7566, 0.5772, 0.1962], ["O", 0.6315, 0.4741, 0.9062], ["O", 0.0716, 0.5518, 0.6325], ["Si", 0.6588, 0.9079, 0.4424], ["Si", 0.6422, 0.0539, 0.0449], ["O", 0.4655, 0.8076, 0.2053], ["Si", 0.059, 0.4783, 0.2583], ["O", 0.3465, 0.3601, 0.102], ["Nb", 0.0618, 0.9828, 0.0407], ["O", 0.0701, 0.3393, 0.5836], ["O", 0.4331, 0.2377, 0.4156], ["O", 0.2725, 0.2491, 0.2697], ["Si", 0.7415, 0.2123, 0.5996], ["O", 0.2193, 0.9975, 0.7384], ["O", 0.3629, 0.8458, 0.3859], ["Si", 0.7553, 0.6825, 0.1124], ["O", 0.2782, 0.3175, 0.5426], ["O", 0.8708, 0.4808, 0.6319], ["O", 0.5015, 0.9633, 0.7458], ["O", 0.0734, 0.8503, 0.7196], ["O", 0.5228, 0.7883, 0.0055], ["Si", 0.4081, 0.7965, 0.9438], ["O", 0.8951, 0.2389, 0.0893], ["O", 0.5537, 0.9405, 0.3687], ["Nb", 0.9217, 0.8269, 0.7093], ["O", 0.5516, 0.3272, 0.0319], ["O", 0.0641, 0.8063, 0.4119], ["Nb", 0.9985, 0.4618, 0.5102], ["Si", 0.8161, 0.4575, 0.1673], ["O", 0.3836, 0.9262, 0.9244], ["O", 0.1263, 0.9598, 0.5411], ["Si", 0.51, 0.9369, 0.6163], ["O", 0.1372, 0.406, 0.1753], ["O", 0.6677, 0.7761, 0.4598], ["Si", 0.4727, 0.3387, 0.1386], ["Si", 0.972, 0.775, 0.1484], ["O", 0.6307, 0.9585, 0.5653], ["O", 0.8091, 0.4528, 0.0335], ["O", 0.9643, 0.0194, 0.4023], ["Si", 0.2146, 0.7798, 0.0996], ["O", 0.6265, 0.1761, 0.6552], ["Si", 0.1583, 0.5301, 0.7323], ["O", 0.7109, 0.644, 0.995], ["Si", 0.1862, 0.3132, 0.64], ["O", 0.9261, 0.8945, 0.5665], ["O", 0.5515, 0.0972, 0.9528], ["O", 0.7628, 0.9631, 0.3853], ["O", 0.0705, 0.4196, 0.3778], ["O", 0.4788, 0.3298, 0.6057], ["Si", 0.8389, 0.0695, 0.3918], ["O", 0.7938, 0.1415, 0.4982], ["Nb", 0.9351, 0.5895, 0.7555], ["O", 0.4968, 0.4406, 0.2248], ["O", 0.822, 0.5297, 0.8367], ["O", 0.2728, 0.8185, 0.6316], ["Si", 0.5184, 0.2461, 0.6989], ["Nb", 0.0139, 0.2329, 0.9779], ["Si", 0.7958, 0.2181, 0.1747], ["O", 0.9517, 0.9353, 0.9419], ["Si", 0.7434, 0.526, 0.9435], ["O", 0.828, 0.2125, 0.6974], ["Si", 0.195, 0.111, 0.8061], ["Si", 0.4259, 0.9611, 0.4022], ["O", 0.8584, 0.1138, 0.8839], ["O", 0.7142, 0.3388, 0.5685], ["O", 0.9331, 0.3016, 0.8594], ["O", 0.8735, 0.7306, 0.0785], ["O", 0.2937, 0.4663, 0.2832], ["O", 0.2974, 0.1235, 0.8879], ["O", 0.9362, 0.7377, 0.271], ["O", 0.256, 0.6157, 0.7249], ["O", 0.4211, 0.9942, 0.5331], ["O", 0.9339, 0.7223, 0.8324], ["O", 0.4158, 0.6346, 0.3227], ["O", 0.8163, 0.9245, 0.7812], ["O", 0.6878, 0.5448, 0.5207], ["O", 0.6993, 0.1505, 0.1128], ["Si", 0.6059, 0.3458, 0.9105], ["O", 0.4283, 0.4516, 0.4397], ["O", 0.4902, 0.805, 0.607], ["Si", 0.2583, 0.3663, 0.2042], ["Si", 0.388, 0.1882, 0.3027], ["O", 0.0894, 0.1024, 0.8897], ["O", 0.1803, 0.2032, 0.7127], ["O", 0.0684, 0.5471, 0.8309], ["O", 0.1962, 0.9106, 0.0695], ["O", 0.0959, 0.6047, 0.2814], ["O", 0.5759, 0.969, 0.1212], ["O", 0.8289, 0.1453, 0.2824], ["O", 0.7341, 0.9765, 0.9809], ["O", 0.4212, 0.7345, 0.8255], ["O", 0.2134, 0.4094, 0.7264], ["O", 0.307, 0.7387, 0.0093], ["O", 0.9828, 0.9084, 0.152], ["O", 0.5304, 0.3179, 0.81], ["O", 0.9782, 0.6106, 0.4534], ["Si", 0.0217, 0.691, 0.36], ["Si", 0.1742, 0.9075, 0.6541], ["O", 0.8646, 0.4197, 0.4436], ["O", 0.9393, 0.4692, 0.2083], ["O", 0.2615, 0.757, 0.2208], ["O", 0.468, 0.6088, 0.6141], ["Si", 0.8371, 0.9846, 0.897], ["O", 0.6761, 0.7021, 0.6933], ["Si", 0.4025, 0.3361, 0.501], ["Si", 0.0198, 0.9198, 0.4745], ["Si", 0.5622, 0.8371, 0.1222], ["Nb", 0.6132, 0.6766, 0.573], ["O", 0.7592, 0.3452, 0.2122], ["O", 0.4752, 0.2213, 0.205], ["O", 0.1161, 0.3218, 0.9849], ["O", 0.0915, 0.7325, 0.0957], ["O", 0.8958, 0.6944, 0.6396], ["Nb", 0.4376, 0.057, 0.8576], ["O", 0.3763, 0.0576, 0.3234], ["O", 0.4306, 0.1573, 0.7329], ["O", 0.0639, 0.1158, 0.0977], ["Si", 0.777, 0.4492, 0.5425], ["Si", 0.3755, 0.7578, 0.2855], ["O", 0.7182, 0.2751, 0.888]]}, "run_times": ["r²SCAN and HSE06 on the channel's crystal in our DFT code (8 atoms): 8 s on 16 vCPUs (Intel Xeon).", "melt, quench and vibrations of the glass with PET-MAD, 6 runs (124 atoms): 2,899 to 3,081 s each on 4 vCPUs (AMD EPYC).", "r²SCAN relaxation of the glass in our DFT code, 6 runs (124 atoms): 140 to 520 s each on 16 vCPUs (AMD EPYC, Intel Xeon).", "levels of the glass in our DFT code, once with HSE06 and twice with dielectric-dependent PBE0, 6 runs (124 atoms): 265 to 949 s each on 16 vCPUs (AMD EPYC, Intel Xeon).", "melt and quench of the insulator on the channel with PET-MAD, 10 runs (273 atoms): 760 to 2,359 s each on 16 vCPUs (AMD EPYC, Intel Xeon).", "r²SCAN relaxation of the stack in our DFT code, 10 runs (369 atoms): 163 to 709 s each on 16 vCPUs (AMD EPYC, Intel Xeon)."]}